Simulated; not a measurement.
{"material": "amorphous Zn₆₈Ge₁₉In₁₃ oxide", "nominal_atomic_percent": {"Ge": 8.43, "In": 5.76, "O": 55.65, "Zn": 30.16}, "how_its_cells_were_made": "The learned potential PET-MAD-S 1.6 cooled 6 melts of about 102 atoms (starting temperature 3000 to 3700 K) at 67 to 82 K/ps, with its pressure corrected to DFT's, to 45% of their starting temperature, and then to 300 K in a few ps. VASP, in r²SCAN+rVV10 without spin, then relaxed each glass's atoms and volume at 0 K. Springs kept the hot anions from pairing. So fast a quench leaves more disorder than a real glass has, and the composition may really crystallise or unmix.", "cell": "Number 6 of 6. One cell's values scatter about the glass's.", "atoms_in_the_cell": {"Ge": 9, "In": 6, "O": 58, "Zn": 31}, "structure": {"method": "A learned potential's quench, last relaxed in r²SCAN+rVV10 by our DFT code.", "cubic_cell_side_angstrom": 10.885, "positions_angstrom": {"Ge": [[7.58, 6.78, 1.49], [4.95, 5.21, 6.74], [0.38, 10.72, 0.35], [0.25, 8.55, 2.54], [9.05, 4.74, 10.16], [9.4, 10.53, 8.64], [9.57, 2.75, 7.56], [4.78, 7.84, 9.13], [2.61, 1.85, 5.08]], "In": [[5.68, 5.07, 10.18], [1.72, 4.25, 6.71], [6.96, 1.98, 10.0], [1.55, 9.14, 8.68], [10.34, 6.2, 7.86], [7.26, 8.03, 7.44]], "O": [[6.06, 10.01, 3.4], [9.1, 7.36, 6.67], [5.68, 3.72, 6.25], [6.06, 6.49, 6.16], [6.11, 5.92, 1.2], [6.66, 1.36, 5.88], [4.99, 9.3, 10.18], [3.02, 2.6, 6.7], [1.73, 9.7, 10.72], [1.24, 5.12, 8.72], [8.58, 1.54, 8.45], [0.69, 6.01, 6.21], [6.32, 6.93, 9.05], [9.46, 6.38, 9.7], [4.09, 6.58, 10.48], [5.27, 8.89, 7.65], [1.49, 3.37, 4.7], [10.03, 8.54, 4.02], [7.26, 0.51, 0.58], [1.33, 0.62, 5.22], [5.27, 1.43, 8.86], [0.95, 1.19, 1.28], [1.44, 9.87, 3.0], [10.37, 8.92, 9.02], [1.21, 8.74, 6.61], [8.92, 0.08, 3.96], [9.12, 2.88, 5.84], [1.37, 4.18, 1.43], [8.72, 5.43, 1.08], [4.5, 4.9, 8.42], [9.3, 4.36, 8.2], [10.47, 0.51, 9.82], [2.41, 2.5, 9.78], [10.22, 5.12, 3.62], [4.01, 0.65, 5.51], [3.35, 5.55, 6.08], [1.3, 7.21, 3.4], [7.06, 4.37, 3.75], [4.14, 4.85, 2.71], [0.42, 2.58, 7.5], [7.47, 4.01, 9.93], [0.01, 7.37, 1.24], [5.38, 3.16, 0.3], [7.94, 8.21, 0.59], [3.96, 0.45, 1.02], [2.75, 10.71, 8.01], [6.3, 1.89, 2.87], [7.6, 7.26, 3.18], [3.23, 2.01, 3.4], [7.82, 9.76, 8.87], [9.5, 2.6, 2.79], [3.89, 8.23, 1.99], [3.07, 7.66, 8.41], [7.25, 9.2, 5.66], [10.19, 9.78, 1.38], [10.18, 3.5, 10.62], [9.7, 10.59, 6.89], [3.61, 8.61, 5.25]], "Zn": [[10.44, 3.34, 4.48], [10.82, 2.82, 1.46], [7.94, 9.17, 3.75], [8.12, 1.23, 2.6], [5.04, 2.01, 6.97], [2.86, 5.83, 9.23], [2.59, 10.14, 6.04], [1.95, 1.57, 8.2], [5.41, 9.09, 5.19], [6.95, 9.63, 10.62], [4.23, 6.43, 1.69], [5.57, 3.63, 2.35], [7.23, 3.11, 5.22], [10.63, 6.66, 4.65], [9.76, 8.06, 10.71], [2.57, 3.86, 2.96], [8.66, 4.38, 2.71], [8.1, 0.17, 5.85], [6.79, 6.09, 4.47], [1.2, 3.82, 10.25], [10.22, 8.86, 6.14], [3.97, 1.97, 10.62], [5.55, 0.82, 4.35], [3.53, 9.44, 0.62], [5.68, 0.26, 1.83], [2.51, 7.28, 6.29], [2.5, 0.62, 2.3], [4.71, 10.55, 8.46], [2.88, 8.38, 3.53], [10.8, 0.04, 4.1], [0.56, 5.75, 2.13]]}}, "density": {"method": "The volume that VASP's r²SCAN+rVV10 gave after the learned potential's quench.", "known_error": "It was 4% from the measured density (root mean square) in 45 oxide glasses and dense films.", "g_per_cm3": 5.53}, "thermal_conductivity": {"method": "Calculated by the harmonic theory of Allen and Feldman, in r²SCAN+rVV10 without spin, by our plane-wave PAW DFT code. That relaxed the cell's atoms again at its volume, to 0.003 eV/Å, and found its force constants by perturbation theory, at 500 eV and Γ. They were interpolated to 4×4×4 wavevectors, with the long-ranged forces of the Born charges. A mode's diffusivity sums its couplings to the others by the heat flux, and we gave that sum's delta function a Gaussian's standard deviation of 0.94 meV, which is four spacings of the lower half of the modes. The modes have Bose–Einstein statistics, and the structure is frozen at every temperature. Anharmonicity, the long free paths of sound waves, any electrons' heat and a film's interfaces are left out.", "known_error": "It usually reads low, and it failed its check on films. For about 55 bulk oxide glasses at room temperature, it gave a median 0.8 of the measured value, and 0.65 to 1.1 for eight in ten. About a quarter of those were measured as diffusivities, which we multiplied by our own heat capacities. For 19 oxide and nitride films the median was 0.8 too, but that range was 0.5 to 1.6, and it predicted the changes between one laboratory's films no better than assuming none. In–Zn and In–Ga–Zn oxides read 0.45 to 0.75, and no oxide of Hf or Zr could be checked. Other temperatures are nearly unchecked, and the cold values can be much lower still, as Si₃N₄'s was at 100 K.", "at_300_k_w_per_m_k": 0.71, "along_x_y_and_z_at_300_k_w_per_m_k": [0.704, 0.742, 0.684], "by_temperature_w_per_m_k": {"100 K": 0.432, "150 K": 0.548, "200 K": 0.624, "250 K": 0.675, "300 K": 0.71, "400 K": 0.752, "500 K": 0.775, "600 K": 0.789}}, "dielectric_response": {"method": "Perturbation theory in r²SCAN+rVV10 by our DFT code, on a shifted 2×2×2 mesh, with the ions' part from the harmonic modes at Γ. One soft mode can dominate that part in a cell.", "known_error": "These weren't themselves checked against measurements. In 356 oxide cells both constants were a median 2% above those of a method in VASP, whose static constant erred by about 25% against measured oxides. That one was 1.6 to 1.8 times too high for five of nine films with much La or Zr, and only 0.4 to 0.6 of the four highest measured constants, those of Nb₂O₅, SrTa₂O₆, LaLuO₃ and a bismuth borate.", "electronic_dielectric_constant": 3.99, "static_dielectric_constant": 12.8, "mean_born_charges_e": {"Ge": 3.43, "In": 3.22, "O": -1.98, "Zn": 2.1}}, "run_times": ["r²SCAN+rVV10 relaxation, perturbation theory with a field and Allen–Feldman sums in our DFT code (104 atoms): 765 s on 16 vCPUs (AMD EPYC)."]}